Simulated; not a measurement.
{"formula": "Sr2PdPtSn4", "space_group": "Amm2", "property": "optical response and colour of a metal", "method": {"name": "r²SCAN", "program": "dft", "known_error": "In our tests on 21 metals, its reflectance near 633 nm missed the measured one by 4 percentage points in the median, but by 19 to 28 in copper, TiN and AuAl₂, and in an earlier test by 38 in VN."}, "notes": ["The spectrum is that of independent particles, without local fields or spin–orbit coupling. The free electrons' damping isn't calculated, but taken as 0.1 eV. The transitions between bands are smeared by 0.1 eV, and their lifetimes, which would smooth peaks and dips, are left out.", "A reflectance is a flat surface's at normal incidence, and the colour is that of its mirror reflection in daylight. They and ε are means over polarisations. The film is free-standing and has that mean ε, and the sunlight is AM1.5G. The sphere is far smaller than the wavelength, and a value for a range is a mean over photon energy. The dip is the lowest clear local minimum from 390 to 750 nm, and its place is only rough.", "The lowest plasmon is taken as the first energy at which ε₁ rises through zero with an ε₂ under 2, or under 5 if that zero is sharp. The strongest peak of energy loss can lie far higher. Over 8 eV ε₁ often grazes zero, so the plasmon can be many eV wide, and another zero could have counted. Its energy hasn't been tested against measurement."], "values": {"unscreened_plasma_energy_of_free_electrons_eV": 4.39, "least_unscreened_plasma_energy_over_polarisations_eV": 4.07, "polarisation_of_plasmon_and_onset": "along a", "lowest_plasmon_eV": 12.57, "interband_onset_eV": null, "reflectance_percent": {"450 nm": 47, "550 nm": 45, "633 nm": 45, "650 nm": 45}, "permittivity_at_633_nm": {"ε1": 2.8, "ε2": 14}, "dip_in_reflectance": {"wavelength_nm": 690, "reflectance_percent": 44}, "interband_ε2": {"0.5 eV": 36, "0.75 eV": 26, "1 eV": 19, "1.25 eV": 14, "1.5 eV": 13, "2 eV": 14, "3 eV": 14, "5 eV": 5.6}, "colour_CIELAB": {"L*": 73, "a*": 1, "b*": -3, "C*": 3}, "sunlight_absorbed_by_an_opaque_piece_percent": 46, "daylight_through_a_10_nm_film_percent": 31, "width_of_hyperbolic_range_eV": 0.0, "absorption_of_a_small_sphere_in_water_um2_per_um3": {"400 to 700 nm": 16, "700 to 1350 nm": 8.9}, "mean_interband_ε2_from_800_to_2500_nm": 20}, "structure": {"cell": {"a": 7.649, "b": 4.427, "c": 11.971}, "sites": [["Sr", "2a", 0, 0, 0], ["Sr", "2b", 0.5, 0, 0.1229], ["Pd", "2a", 0, 0, 0.2718], ["Pt", "2b", 0.5, 0, 0.8515], ["Sn", "4c", 0.2008, 0, 0.7143], ["Sn", "4c", 0.2989, 0, 0.4061]], "relaxed_in": "r²SCAN", "starting_structure": "a calculated one from the Open Quantum Materials Database"}, "ground_state": {"method": "r²SCAN", "program": "dft", "energy_above_hull_meV_per_atom": 17, "magnetic_order": "none"}, "notes_on_the_results": {"notes": ["The free electrons' plasma energy is 4.39 eV (4.7 along a, 4.4 along b and 4.1 along c). The plasmon is given for light polarised along a, where the crystal conducts best. That polarisation's ε₁ first rises through zero at 1.62 eV, but with an ε₂ of 14 that is too damped to count as a plasmon. The lowest zero that is sharp, or has little loss, is the plasmon at 12.57 eV.", "For light polarised along a, the ε₂ of the transitions between bands is already over 1 at 0.3 eV, the lowest energy that is looked at, so no onset is given. A clear window, in which it stays under 1 just above the plasmon, is looked for only where the plasmon lies under 5 eV.", "At 633 nm, depending on the polarisation, it reflects 45% along a, 43% along b and 46% along c, a contrast of 3 points.", "The absorption of a small sphere of it in water has no strong, clear peak between 0.5 and 5 eV, but rises to 86 μm² per μm³ by 5 eV. The sphere's plasmon needs ε₁ near −3.5 and a small ε₂.", "From 2.48 eV to 3.13 eV, ε₁ is negative for one polarisation and positive for another, and that is the widest of several such stretches. But to count as hyperbolic it has to be larger in size than ε₂ in both, and no such range is 0.05 eV wide. Within that stretch it comes nearest at 2.91 eV, where ε is 0.00 + 17i along a, 2.5 + 16i along b and −1.8 + 11i along c."]}, "run_times": {"this_property": ["r²SCAN single point with independent-particle optics (8 atoms, 300 k-points, 134 bands, k·p interpolation between the k-points): 2.6 min on 4 vCPUs (AMD EPYC)."]}}